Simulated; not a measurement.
{"formula": "Gd3PuB24", "space_group": "P4/mmm", "property": "orbital make-up of the electronic states", "method": {"name": "r²SCAN, with Löwdin's projections of the states", "program": "our DFT code", "known_error": "In our tests on 61 crystals, our DFT code and VASP agreed within 0.05 eV on a centre and 1 point on a share nine times in ten, but another choice of orbitals often changes a share by 10 to 60% of itself, and typically moves a centre by 0.1 eV, or by 0.3 for an early metal's d and 0.7 for a metal's p."}, "notes": ["Our DFT code projects the states on free atoms' orbitals, made orthogonal by Löwdin's method, and our own script averages over energy, so counts and shares are approximate.", "A shell's centre is the mean energy of the middle 80% of its filled states, over all its element's atoms, and its marks are the means around their 10% and 90% points. Its count includes its share of the bonds, so a formally empty shell has one too.", "r²SCAN puts Gd's filled 4f states about 3 eV too high, and its empty ones too low.", "Energies are from the Fermi level, and states are counted down to −12 eV, or −17 for Gd 5d, Pu 6d and B 2p. A shell may have gaps between its marks, so its centre is a mean and needn't be a level. Weight in a distant band can pull a mark far out, and the centre too.", "In reality the 5f states of Pu are much changed by spin–orbit coupling and by correlation, which are left out, so their figures are only a rough guide.", "Densities of states are of both spins, and are converged to about 5%, except beside narrow peaks and in dips. Those at the Fermi level are averaged over about 0.1 eV, so beside a steep edge they take in its tail.", "The rest of the states lies in shells that aren't named, such as most elements' outer s, or in no orbital, as between the atoms. Most metals' empty p shells aren't projected on, so their neighbours' counts and shares take in part of that weight.", "The d shells of Gd and Pu are wide enough to take in part of the neighbours' states, so their weight in the filled states and at the Fermi level can be too high.", "These states are calculated without spin–orbit coupling, which would split Gd 4f.", "The remaining notes are on the crystal's structure and ground state.", "A partly filled 5f shell has several states in r²SCAN, and a calculation can end in one that is up to 0.1 eV per atom above the lowest, with another gap and another ranking of the magnetic orders. In our tests, r²SCAN's volumes for metals with moments on plutonium ran from 6% too small to 10% too large.", "The ground state's moments on plutonium are the spins alone, without the orbital moments that spin–orbit coupling brings. The real moments on plutonium, and their order, may be quite different, and in many such metals they vanish.", "DFT can miss strong correlation in the 5f bands of plutonium, so the real states at the Fermi level may be quite different.", "r²SCAN can give a metal moments that are too large, or that the real one lacks, and can choose the wrong order."], "values": {"filled_shells": {"Gd 5d": {"electrons_per_atom": 1.6, "centre_eV": -4.82, "lower_mark_eV": -10.4, "upper_mark_eV": -0.7}, "Gd 4f": {"electrons_per_atom": 7.1, "centre_eV": -6.35, "lower_mark_eV": -6.5, "upper_mark_eV": -6.1}, "Pu 6d": {"electrons_per_atom": 1.6, "centre_eV": -5.74, "lower_mark_eV": -11.9, "upper_mark_eV": -1.0}, "Pu 5f": {"electrons_per_atom": 5.6, "centre_eV": -0.82, "lower_mark_eV": -1.9, "upper_mark_eV": -0.3}, "B 2p": {"electrons_per_atom": 2.5, "centre_eV": -6.04, "lower_mark_eV": -12.2, "upper_mark_eV": -2.8}}, "states_at_the_fermi_level_per_eV_per_atom": 0.17, "mean_states_per_eV_per_atom_in_ranges_from_the_fermi_level": {"−1.5 to 0 eV": 0.2, "−0.3 to 0 eV": 0.13, "0 to 0.3 eV": 0.19, "0 to 1.5 eV": 0.64}, "shares_at_the_fermi_level_percent": {"Pu 5f": 36, "B 2p": 25, "Gd 5d": 19, "Gd 4f": 15, "Pu 6d": 2, "the rest": 3}, "states_at_the_fermi_level_per_eV_per_atom_of_its_element": {"Gd 5d": 0.31, "Gd 4f": 0.25, "Pu 6d": 0.11, "Pu 5f": 1.72, "B 2p": 0.051}}, "structure": {"cell": {"a": 4.104, "c": 16.413}, "sites": [["Gd", "1a", 0, 0, 0], ["Gd", "2g", 0, 0, 0.252], ["Pu", "1b", 0, 0, 0.5], ["B", "2h", 0.5, 0.5, 0.0498], ["B", "2h", 0.5, 0.5, 0.1999], ["B", "2h", 0.5, 0.5, 0.2995], ["B", "2h", 0.5, 0.5, 0.4501], ["B", "8t", 0.1992, 0.5, 0.1249], ["B", "8t", 0.1992, 0.5, 0.3745]], "relaxed_in": "r²SCAN", "starting_structure": "a guess, made by putting other elements into another crystal's structure, and relaxing or resizing it with learned potentials"}, "ground_state": {"method": "r²SCAN", "program": "our DFT code", "energy_above_hull_meV_per_atom": 1, "magnetic_order": "antiferromagnetic"}, "notes_on_the_results": {"notes": ["Within 1.5 eV of the Fermi level the density of states, per eV and atom and averaged over about 0.1 eV, is highest (2.39) at +0.70 eV. It stays above half of that from +0.53 to +0.83 eV. Within 1.5 eV of the Fermi level it is lowest (0.075) at the lower end of that range.", "The remaining notes are on the crystal's structure and ground state.", "Spin–orbit coupling takes the ground state's density of states at the Fermi level from 0.17 to 0.21 per eV per atom."]}, "run_times": {"this_property": ["Our DFT code, r²SCAN single point with density of states (56 atoms, 135 k-points, 512-point k-mesh for the density of states, spin-polarised): 34 min on 16 vCPUs (Intel Xeon)."]}}